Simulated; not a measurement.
{"formula": "Am4OBr6", "space_group": "P6_3mc", "property": "refractive index and optical absorption", "method": {"name": "r²SCAN+rVV10 by independent particles, moved to HSE06's gap, without excitons, local fields, phonons or spin–orbit coupling", "program": "dft", "known_error": "In our test on PbTe, whose gap spin–orbit coupling nearly closes, this method falsely made it a solar cell of 28% efficiency."}, "notes": ["Spin–orbit coupling, which is left out, splits a partly filled f shell, and may change the gap and this spectrum markedly.", "The onsets share the error of HSE06's gap. We have no test on such magnets, and in our tests on four magnetic dioxides of actinides HSE06 missed the measured gap by 0.3 eV on average.", "The remaining notes are on the crystal's structure and ground state.", "Nearly all the compounds of Am from which the hull is built are copies of like elements' compounds, so a missing competing phase is likelier than usual.", "A partly filled 5f shell has several states in r²SCAN, and a calculation can end in one that is up to 0.1 eV per atom above the lowest, with another gap and another ranking of the magnetic orders. In our tests against measurement, r²SCAN bound trivalent americium too weakly, by about 0.8 eV for each Am atom, and tetravalent by 0.4. So it can make americium divalent where it really isn't.", "The ground state's moments on americium are the spins alone, without the orbital moments that spin–orbit coupling brings. In trivalent americium, the usual kind, the orbital moment cancels the spin, so americium may really have no moment.", "r²SCAN puts the filled 5f levels of americium too high and the empty ones too low, so the real gap may be much wider than r²SCAN's, as it was by 1.5 to 2 eV in our tests of three dioxides.", "The ground state's two gaps alone don't show whether spin–orbit coupling has inverted the bands.", "With spin–orbit coupling a gap in r²SCAN+rVV10 is usually too narrow, unless the bands are inverted, so it needn't be nearer the real one than the gap without.", "r²SCAN+rVV10 can choose the wrong magnetic order, or give one to a crystal that really has none."], "caution": "Some of these results are doubtful; see the notes after them.", "values": {"refractive_index_at_long_wavelengths": 2.25, "electronic_permittivity": 5.06, "refractive_index_at_589_nm": 2.53, "refractive_index_at_589_nm_by_polarisation": {"across c": 2.49, "along c": 2.6}, "birefringence_at_long_wavelengths": 0.047, "birefringence_at_589_nm": 0.116, "abbe_number": null, "onset_of_direct_absorption_at_1_per_μm_eV": 2.31, "onset_above_band_gap_eV": 0.55, "onset_of_direct_absorption_at_10_per_μm_eV": 2.6, "direct_absorption_at_589_nm_per_μm": 0.11, "efficiency_of_an_ideal_solar_cell_0.5_μm_thick_by_direct_absorption_percent": 12.8}, "structure": {"cell": {"a": 9.743, "c": 7.381}, "sites": [["Am", "2b", "1/3", "2/3", 0], ["Am", "6c", 0.2001, 0.7999, 0.4177], ["O", "2b", "1/3", "2/3", 0.3169], ["Br", "6c", 0.1387, 0.8613, 0.028], ["Br", "6c", 0.4676, 0.5324, 0.7114]], "relaxed_in": "r²SCAN+rVV10", "starting_structure": "a guess, made by putting other elements into another crystal's structure, with its cell estimated from like compounds, by learned potentials and a fit to DFT's volumes"}, "ground_state": {"method": "r²SCAN+rVV10", "program": "dft", "energy_above_hull_meV_per_atom": 0, "magnetic_order": "ferromagnetic"}, "notes_on_the_results": {"notes": ["Spin–orbit coupling takes much of r²SCAN+rVV10's gap, so this spectrum, which lacks it, may be far from the real one.", "Every transition is moved up by 1.09 eV, which makes the least direct gap 1.84 eV, as in HSE06. The band gap in HSE06 is 1.77 eV, and without phonons nothing is absorbed between the two.", "The transition across r²SCAN+rVV10's least direct gap, at Γ, is forbidden or nearly so: its Kane energy 2|p|²/m is under 0.01 eV. No transition at that point up to 3.0 eV higher has a mean Kane energy of 1 eV.", "Direct absorption that is under 1 per μm, but can still matter in a thick piece, begins at the least direct gap of 1.84 eV.", "Some polarisation reaches 1 per μm at 2.30 eV, and at 2.38 eV all of them do, a spread of 0.09 eV. By axis, it is first reached at 2.38 eV across c and 2.30 eV along c.", "Up to 9 eV, the mean ε₂, smoothed by 0.1 eV, has a peak of 4.8 at 3.0 eV.", "Light of 589 nm lies above the direct gap, so the index there is the real part of a complex one, which we haven't tested and which can change fast with the wavelength. The mean index rises by 0.4571 from 656 to 486 nm, for an Abbe number of 3.3, which doesn't count, since the crystal absorbs at or near those wavelengths.", "Sunlight (AM1.5G) offers 20.6 mA/cm² above the band gap of 1.77 eV, of which a film 500 nm thick on a mirror, with no reflection at its front, absorbs 9.6 by direct transitions. With only the radiative loss of a perfect absorber with that gap, a film's efficiency would be 12.8%. That is as uncertain as the absorption near the edge.", "The shift exceeds the gap that it corrects, so the strength of the absorption near the edge is uncertain. Where that absorption is strong, the index is uncertain too, even at long wavelengths. In a magnet one shift for all transitions is crude, and those within an ion's own shell, which colour many such crystals, are missing. With Am, spin–orbit coupling could lower the edge by anything from almost nothing to about 1.2 eV, and no value from this spectrum is corrected for that. If p, d or f levels of Am form a band edge, spin–orbit coupling mixes them, which can brighten a weak or forbidden transition, though not one that parity forbids, and can shrink the spread between polarisations. r²SCAN+rVV10 misplaces the f levels of Am, so the transitions from or to them are unreliable.", "The remaining notes are on the crystal's structure and ground state.", "The gap depends on the magnetic order: on the k-points of the final runs in r²SCAN+rVV10, an order with opposed spins at +5.4 meV per Am has a gap about 0.3 eV wider than the given order's."]}, "run_times": {"this_property": ["HSE06 single point with band energies (22 atoms, 3×3×3 k-mesh, bands at 5 k-points, spin-polarised): 15 min on 32 vCPUs (Intel Xeon).", "PBEsol+U single point (22 atoms, 2×2×2 k-mesh, spin-polarised): 51 s on 4 vCPUs (Intel Xeon).", "HSE06 single point (22 atoms, 3×3×3 k-mesh, spin-polarised): 6.8 min on 16 vCPUs (AMD EPYC).", "r²SCAN+rVV10 single point with independent-particle optics, 2 runs (22 atoms, 96 k-points, spin-polarised): 4.3 min (1 k-point for the optics, 130 empty bands) and 37 min (204 empty bands, k·p interpolation between the k-points) on 16 vCPUs (Intel Xeon).", "Together these used 21 vCPU-hours."]}}